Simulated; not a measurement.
{"formula": "RuAl", "space_group": "Pm-3m", "property": "a first look at the mean thermal expansion and, from orthorhombic up, each axis's", "method": {"name": "quasi-harmonic phonons in a learned potential, starting from the crystal as relaxed in r²SCAN", "program": "the learned potential PET-OMAD", "settings": {"potential": "PET-OMAD"}, "run_in": "PET-OMAD", "by_quantity": ["bulk modulus: PET-OMAD, Reuss's bound at 300 K, on a structure that the potential relaxed and DFT didn't", "Grüneisen parameter, linear thermal expansion: PET-OMAD, quasi-harmonic to first order, on a structure that the potential relaxed and DFT didn't, at 300 K", "heat capacity: PET-OMAD, quasi-harmonic to first order, at constant pressure, on a structure that the potential relaxed and DFT didn't, at 300 K", "mean linear thermal expansion: PET-OMAD, quasi-harmonic to first order, on a structure that the potential relaxed and DFT didn't"], "in_general": "The potential, not DFT, relaxes the crystal, whose phonons are calculated with it pulled and pushed. Grüneisen's relation gives the expansion, at the volume of 0 K. A potential's phonons can change erratically with strain. Which axis expands most is often wrong. The potential gives the forces and stresses. Our own scripts relax the crystal and take its compliance and force constants by finite differences, phonopy interpolates those, and the scripts sum over the modes.", "caveats": ["This first-order formula was chosen here over the full quasi-harmonic one because it matched measured expansions better, and this crystal may have been among those compared."]}, "values": {"mean_linear_thermal_expansion_at_300_K_by_a_learned_potential_in_10⁻⁶/K": 8.3, "mean_linear_thermal_expansion_from_300_to_1000_K_by_a_learned_potential_in_10⁻⁶/K": 9.1, "mean_Grüneisen_parameter_at_300_K_by_a_learned_potential": 1.81, "thermal_pressure_coefficient_at_300_K_by_a_learned_potential_in_MPa/K": 5.04, "Reuss_bulk_modulus_at_300_K_by_a_learned_potential_in_GPa": "198.0 (and 205.0 at 0 K without vibrations)", "heat_capacity_at_constant_pressure_at_300_K_by_a_learned_potential_in_J/(K·mol_of_atoms)": 22.5, "thermal_expansion_along_a_at_300_K_by_a_learned_potential_in_10⁻⁶/K": 8.3, "thermal_expansion_along_b_at_300_K_by_a_learned_potential_in_10⁻⁶/K": 8.3, "thermal_expansion_along_c_at_300_K_by_a_learned_potential_in_10⁻⁶/K": 8.3}, "structure": {"cell": {"a": 2.982}, "sites": [["Ru", "1a", 0, 0, 0], ["Al", "1b", 0.5, 0.5, 0.5]], "relaxed_in": "r²SCAN", "starting_structure": "a measured one from the Crystallography Open Database"}, "notes_on_the_results": {"notes": ["Thermal expansion, quasi-harmonic to first order, in the learned potential PET-OMAD, which learned PBEsol. The potential itself relaxed the crystal, to 13.15 Å³ per atom, and every value here is for that structure, which DFT didn't relax. The phonons are on a dense mesh, with the crystal pulled and pushed a little. It leaves out electrons, spins, defects, melting and other changes of phase, and any anharmonicity beyond the modes' shift with strain.", "At 300 K the mean linear coefficient is 8.3 × 10⁻⁶/K. The mean coefficient is 4.2 at 100 K, 7.3 at 200 K, 8.8 at 400 K, 9.0 at 500 K, 9.2 at 700 K, 9.3 at 1000 K and 9.4 at 1300 K, and averages 9.1 from 300 to 1000 K. The modes and the stiffness are kept as at 0 K, so a real crystal's coefficient usually rises further when hot.", "At 300 K the coefficient is the mean Grüneisen parameter, 1.81, times the heat capacity, 2.79 J/(K cm³), over three times the bulk modulus, 201.4 GPa by Reuss's bound, all at the volume that zero-point motion gives at 0 K. The first two multiply to the thermal pressure coefficient, by which the pressure rises at fixed volume: 5.04 MPa/K.", "The lower half of the modes, at 144 cm⁻¹ on average and with 89% of their kinetic energy on Ru, have a Grüneisen parameter of 1.72, and add 4.3 × 10⁻⁶/K to the mean coefficient. For the upper half (323 cm⁻¹, 89% on Al) those are 1.91 and 4.1.", "Zero-point motion changes the static crystal's volume by +0.49%, and warming to 300 K by a further +0.46%. That takes the bulk modulus from the static crystal's 205.0 GPa to 198.0. The heat capacity at 300 K is 22.2 J/(K·mol of atoms) at constant volume, and 22.5 at constant pressure."]}, "run_times": {"this_calculation": ["The learned potential PET-OMAD, relaxation (2 atoms): 8 s on 4 vCPUs (Intel Xeon).", "The learned potential PET-OMAD, relaxation, and quasi-harmonic phonons in supercells (2-atom unit cell): 21 s on 4 vCPUs (Intel Xeon).", "Together these used 1.9 vCPU-minutes."]}}